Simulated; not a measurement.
{"molecule": "B(NMe2)", "what": "How (dimethylamido)boron ionises, takes up an electron and breaks into ions, in the gas", "formula": "C2H6BN", "ligands": {"NMe2": "dimethylamido"}, "about": "Each species is calculated as one molecule in vacuum, in its lowest form found. Molecules are chosen to fill series, and some have never been made.", "series": ["The ions of M(NMe2), in the gas", "The ions of BX, in the gas", "The ions of BHₙ(NMe2), in the gas", "The ions of BMeₙ(NMe2), in the gas", "The ions of BClₙ(NMe2), in the gas", "The ions of B(NMe2)ₙ, in the gas", "Ions by the loss of NMe2 from M(NMe2), in the gas", "Ions by the loss of X from BX, in the gas", "Ions by the loss of NMe2 from BHₙ(NMe2), in the gas", "Ions by the loss of NMe2 from BMeₙ(NMe2), in the gas", "Ions by the loss of NMe2 from BClₙ(NMe2), in the gas", "Ions by the loss of NMe2 from B(NMe2)ₙ, in the gas"], "method": {"program": "PySCF 2.15.1, with density fitting. Our own code converges most of its orbitals, by direct minimisation, moves the atoms, and does some of its sums in a faster order.", "structures": "Relaxed in ωB97X-D3(BJ) and def2-TZVP (def2-SVP on C and H past 12 atoms), with core potentials beyond Kr, and with diffuse s and p functions for an anion. Differences of its forces gave the harmonic vibrations. Hirshfeld's charges and spins rest on spherical, spin-restricted Hartree–Fock atoms in their ground configurations, with fractional fillings.", "search": "A neutral's shapes, conformers and spins were searched with the learned potential OrbMol-v2, and then with DFT. Each ion was relaxed in its likely spins, first in def2-SVP, from the neutral's structure, from forms that the potential proposed and, with up to 8 atoms, from stretched and bent ones. NMe2⁺ also started with a hydrogen moved on to the radical's N, O or S. An ion is given in the lowest form that any start reached, even if its bonds changed. Other isomers weren't searched for, and may lie lower.", "energies": "Differences of single points on those structures, with all electrons and scalar relativity (X2C), in x2c-TZVPPall with diffuse s, p and d functions (on H, x2c-TZVPall with a diffuse s). Each electronic state is the lowest found in ωB97X-D3(BJ), and the other methods start from it. Open shells are unrestricted, and so is a singlet where that was found to lower it. The main method is ωB97M-V, whose VV10 term is added after convergence, and B2GP-PLYP is a double hybrid. Each species has the spin that is lowest in ωB97M-V, unless all three other functionals put another lower. PBE0, and r²SCAN more so, tend to spread a hole or an extra electron too widely, which makes such ions too stable. An anion counts only if it holds its electron, in ωB97M-V and at its own structure, since the energy of one that doesn't depends on the basis.", "CCSD(T)": "On BHandHLYP's determinant of the same state, in x2c-QZVPPall with diffuse s to f functions (on H, x2c-TZVPPall with diffuse s and p). The empty orbitals are cut to the natural ones with fillings over about 10⁻⁴, and MP2 adds the rest. The valence is correlated, with the outer core of groups 1 to 12 and the filled d shell of groups 13 and 14. It isn't extrapolated to a complete basis.", "shared_terms": "Every method's value includes the same spin–orbit shift, from two-component X2C with Boettger's screening, in a split-valence basis, with 30% exact and 70% non-collinear Slater exchange, whose spin part is scaled where a transition metal's spin would otherwise change. In tests that scaling itself lowered a state by up to 0.14 eV (2% of an ionisation energy), and which states had it isn't recorded. The shift can also miss much of a degenerate level's lowering, which matters most in small radicals of heavy metals. Adiabatic values and thresholds are for 0 K, with the same unscaled zero-point energies. Vertical ones have none. An affinity is positive where the anion lies below the neutral.", "neutrals_whose_search_was_refined_in_PBE0-D3(BJ)_in_dft": ["B(NMe2)", "NMe2"]}, "checks_against_measurements": ["On 58 measured vertical ionisation energies of main-group molecules (all closed-shell, and mostly halides, hydrides and organics), ωB97M-V is off by a mean of 0.14 eV (1.3%), which passes the limit of 3% that was set beforehand, as do its trends. Its mean signed error is -0.7%, and its largest is 0.64 eV. Its differences between related molecules are 8% off, and 123 of the 123 that are clearly not zero have the right sign. The other methods' mean errors are PBE0-D3(BJ) 2.6% on 58, r²SCAN-D4 3.9% on 58, B2GP-PLYP-D3(BJ) 1.5% on 58, CCSD(T) 0.8% on 57.", "On 34 measured adiabatic ionisation energies of main-group molecules (mostly small hydrides, halides and alkyls, and none of Ga, In, Sn or Zn), ωB97M-V is off by a mean of 0.16 eV (1.6%), which passes the limit of 3% that was set beforehand, as do its trends. It had no case like this one, so this counts as unchecked.", "On 16 measured thresholds of dissociative ionisation (of halomethanes, three hydrides and three carbonyls), ωB97M-V is off by a mean of 0.25 eV (2.1%), which passes the limit of 3% that was set beforehand, as do its trends. It had no case like this one, so this counts as unchecked.", "Vertical affinities and the other thresholds have no check of their own."], "check_of_the_search": "120 of these molecules, of up to 25 atoms, were drawn at random and calculated again from other starts, with twice the search. Of 63 main-group ones, 59 kept their ionisation energies and adiabatic affinity within 0.05 eV (about 0.5% of an ionisation energy), and in 1 a value changed by over 0.2 eV or only one search found the ion. Of 57 with a transition metal, 54 kept their ionisation energies and adiabatic affinity within 0.05 eV (about 0.5% of an ionisation energy), and in none a value changed by over 0.2 eV or only one search found the ion.", "check_in_a_second_code": "Psi4 1.11 repeated ωB97M-V's single points for 56 small molecules drawn at random, from its own first guess and with no search for the electronic state. Of 99 adiabatic ionisation energies and affinities, 88 agree within 0.02 eV (about 0.2% of an ionisation energy, or 1% of an affinity), and 9 differ by over 0.1 eV. In 8 of those Psi4's total energies are the higher, as they would be if it stopped in a higher state. The median difference is 0.3 meV. ", "ionisation": {"vertical_ionisation_energy": {"eV": {"ωB97M-V": 8.56, "PBE0-D3(BJ)": 8.27, "r²SCAN-D4": 8.13, "B2GP-PLYP-D3(BJ)": 8.33, "CCSD(T)": 8.53}, "agreement": "They agree on its sign, and span 0.43 eV (5% of ωB97M-V's).", "of_which_eV": {"spin–orbit": 0.0}}, "adiabatic_ionisation_energy": {"eV": {"ωB97M-V": 8.43, "PBE0-D3(BJ)": 8.16, "r²SCAN-D4": 8.02, "B2GP-PLYP-D3(BJ)": 8.2, "CCSD(T)": 8.42}, "agreement": "They agree on its sign, and span 0.41 eV (5% of ωB97M-V's).", "of_which_eV": {"zero-point": 0.01, "spin–orbit": 0.0}}, "the_ion's_relaxation_from_the_neutral's_structure_in_ωB97M-V_eV": -0.15, "the_orbital_that_is_emptied_in_ωB97M-V": {"percent_on": {"B 2s": 56, "B 2p": 31}, "rms_radius_Å": 1.3, "without_that_electron_it_is_a": "doublet"}}, "attachment": {"notes": ["At the neutral's structure, B(NMe2)⁻ isn't bound in these calculations, so no vertical affinity is given.", "No form of B(NMe2)⁻ was found that holds its electron and lies less than 1 eV above B(NMe2), in ωB97X-D3(BJ) and without zero-point energy.", "With its dipole of 4.1 D in ωB97M-V, the neutral may hold an electron very weakly at its own structure, farther out than these bases reach."]}, "breaking": {"a_threshold_is": "The least energy that an electron has to bring, for two parts at rest in their lowest forms. An ion can appear later than that, since no barrier or rate of breaking is calculated, and attachment happens only at the molecule's resonances, which aren't calculated either. A negative threshold means that the step gives out energy. To break a bond into neutrals or an ion pair, an electron usually has to excite the molecule first, which can take several eV more than the energy given. Only the breaks that are listed were calculated, and another, such as one within a ligand or the loss of H2 or HX, may need less.", "breaks": [{"parts": [{"species": "B", "name": "boron atom", "spins": {"B": "doublet", "B⁺": "singlet", "B⁻": "triplet"}, "in_ωB97M-V_eV": {"adiabatic ionisation energy": 8.25, "adiabatic electron affinity": 0.32}}, {"species": "NMe2", "name": "dimethylaminyl radical", "spins": {"NMe2": "doublet", "NMe2⁺": "singlet", "NMe2⁻": "singlet"}, "in_ωB97M-V_eV": {"adiabatic ionisation energy, to NMe2⁺ (rearranged)": 5.76, "adiabatic electron affinity": 0.47}, "notes": ["NMe2⁺ has 1 stretched or broken C–H bond (1.97 Å) and 1 new N–H contact at a bonding distance (1.02 Å).", "In the search's def2-SVP, the lowest form with the neutral's bonds is a triplet 3.2 eV higher, which may not be a minimum."]}], "thresholds": [{"bond dissociation energy at 0 K": "B(NMe2) → B + NMe2", "eV": {"ωB97M-V": 5.25, "PBE0-D3(BJ)": 5.1, "r²SCAN-D4": 4.97, "B2GP-PLYP-D3(BJ)": 5.14, "CCSD(T)": 5.13}, "agreement": "They agree on its sign, and span 0.28 eV (5% of ωB97M-V's).", "of_which_eV": {"zero-point": -0.18, "spin–orbit": 0.0}}, {"dissociative ionisation": "e⁻ + B(NMe2) → B⁺ + NMe2 + 2 e⁻", "eV": {"ωB97M-V": 13.5, "PBE0-D3(BJ)": 13.75, "r²SCAN-D4": 13.73, "B2GP-PLYP-D3(BJ)": 13.6, "CCSD(T)": 13.37}, "agreement": "They agree on its sign, and span 0.38 eV (3% of ωB97M-V's).", "of_which_eV": {"zero-point": -0.18, "spin–orbit": 0.0}, "dissociation_energy_of_B(NMe2)⁺_into_these_in_ωB97M-V_eV": 5.07}, {"dissociative ionisation": "e⁻ + B(NMe2) → B + NMe2⁺ (rearranged) + 2 e⁻", "eV": {"ωB97M-V": 11.01, "PBE0-D3(BJ)": 10.99, "r²SCAN-D4": 10.96, "B2GP-PLYP-D3(BJ)": 10.87, "CCSD(T)": 10.87}, "agreement": "They agree on its sign, and span 0.14 eV (1% of ωB97M-V's).", "of_which_eV": {"zero-point": -0.03, "spin–orbit": 0.0}, "dissociation_energy_of_B(NMe2)⁺_into_these_in_ωB97M-V_eV": 2.58}, {"dissociative attachment": "e⁻ + B(NMe2) → B⁻ + NMe2", "eV": {"ωB97M-V": 4.93, "PBE0-D3(BJ)": 4.64, "r²SCAN-D4": 4.4, "B2GP-PLYP-D3(BJ)": 4.91, "CCSD(T)": 4.88}, "agreement": "They agree on its sign, and span 0.53 eV (11% of ωB97M-V's).", "of_which_eV": {"zero-point": -0.18, "spin–orbit": 0.0}}, {"dissociative attachment": "e⁻ + B(NMe2) → B + NMe2⁻", "eV": {"ωB97M-V": 4.79, "PBE0-D3(BJ)": 4.7, "r²SCAN-D4": 4.57, "B2GP-PLYP-D3(BJ)": 4.68, "CCSD(T)": 4.62}, "agreement": "They agree on its sign, and span 0.22 eV (5% of ωB97M-V's).", "of_which_eV": {"zero-point": -0.26, "spin–orbit": 0.0}}, {"ion pair": "e⁻ + B(NMe2) → B⁻ + NMe2⁺ (rearranged) + e⁻", "eV": {"ωB97M-V": 10.69, "PBE0-D3(BJ)": 10.53, "r²SCAN-D4": 10.39, "B2GP-PLYP-D3(BJ)": 10.64, "CCSD(T)": 10.61}, "agreement": "They agree on its sign, and span 0.30 eV (3% of ωB97M-V's).", "of_which_eV": {"zero-point": -0.03, "spin–orbit": 0.0}}]}], "notes": ["In ωB97M-V the lowest dissociative ionisation here is e⁻ + B(NMe2) → B + NMe2⁺ (rearranged) + 2 e⁻, at 11.01 eV. It's the lowest in the other methods too.", "Of the thresholds given, the lowest whose ion keeps its own bonds is e⁻ + B(NMe2) → B⁺ + NMe2 + 2 e⁻, at 13.50 eV.", "In ωB97M-V the lowest dissociative attachment here is e⁻ + B(NMe2) → B + NMe2⁻, at 4.79 eV. Another is lower in PBE0-D3(BJ) and r²SCAN-D4."]}, "structures": [{"species": "B(NMe2)", "spin": "singlet", "in_ωB97X-D3(BJ)": {"parts": [{"part": "B", "count": 1, "Hirshfeld_charge_e": -0.08}, {"part": "NMe2", "count": 1, "distances_Å": {"B–N": 1.373}, "Hirshfeld_charge_e": 0.08}], "zero_point_energy_eV": 2.297, "atoms_Å": "B 0.000 0.000 0.000; C 0.712 2.170 -0.943; N 0.300 0.781 -1.089; C 0.221 0.260 -2.448; H 0.010 2.832 -1.459; H 0.731 2.437 0.115; H 1.712 2.317 -1.360; H -0.097 -0.784 -2.422; H 1.199 0.317 -2.935; H -0.504 0.833 -3.034"}}, {"species": "B(NMe2)⁺", "spin": "doublet", "⟨S²⟩_in_ωB97M-V": 0.76, "starts_relaxed": {"by the learned potential": 10, "by DFT": 2}, "in_ωB97X-D3(BJ)": {"parts": [{"part": "B", "count": 1, "Hirshfeld_charge_e": 0.56, "Hirshfeld_spin": 0.96}, {"part": "NMe2", "count": 1, "distances_Å": {"B–N": 1.311}, "Hirshfeld_charge_e": 0.44, "Hirshfeld_spin": 0.04}], "zero_point_energy_eV": 2.31, "atoms_Å": "B 0.000 0.000 0.000; C 0.697 2.178 -0.881; N 0.280 0.756 -1.033; C 0.197 0.236 -2.427; H -0.028 2.798 -1.408; H 0.724 2.456 0.172; H 1.689 2.286 -1.319; H -0.115 -0.808 -2.425; H 1.185 0.326 -2.878; H -0.532 0.839 -2.967"}}], "run_times": ["ωB97X-D3(BJ) relaxations of a neutral species, with its vibrations, and its single points in four functionals and with spin–orbit coupling, and its ions at that structure, its Hartree–Fock orbitals and its dipole in small fields, in PySCF, 3 runs (1 to 10 atoms): 18 to 333 s each on 4 vCPUs (AMD EPYC).", "CCSD(T) in a quadruple-zeta basis, in PySCF, 2 runs (10 atoms): 140 to 196 s each on 8 vCPUs (AMD EPYC).", "search over the ions' shapes, conformers and spins, with the learned potential OrbMol-v2, 2 runs (9 to 10 atoms): 17 to 78 s each on 4 vCPUs (AMD EPYC).", "ωB97X-D3(BJ) relaxations of a cation, with its vibrations, and its single points in four functionals and with spin–orbit coupling, in PySCF, 3 runs (1 to 10 atoms): 7 to 391 s each on 4 vCPUs (AMD EPYC, Intel Xeon).", "ωB97X-D3(BJ) relaxations of an anion, in PySCF (10 atoms): 86 s on 4 vCPUs (AMD EPYC).", "CCSD(T) in a quadruple-zeta basis, in PySCF, 6 runs (1 to 9 atoms): 6 to 250 s each on 4 vCPUs (AMD EPYC, Intel Xeon).", "ωB97X-D3(BJ) relaxations of an anion, with its vibrations, and its single points in four functionals and with spin–orbit coupling, in PySCF, 2 runs (1 to 9 atoms): 12 to 236 s each on 4 vCPUs (AMD EPYC)."]}